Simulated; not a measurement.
{"formula": "HfZr3O8", "space_group": "P1", "property": "lattice thermal conductivity", "of": {"temperature_K": 600}, "method": {"name": "the phonons' Boltzmann equation with three-phonon, four-phonon and isotope scattering, and wave-like tunnelling between branches, on forces from r²SCAN", "program": "The DFT code, phono3py 4.13 and FourPhonon 1.3, with our own scripts for the force constants", "known_error": "In our test of r²SCAN near 300 K on 7 crystals with such strongly damped phonons, it was typically a factor of 1.4 from the measured value, and mostly too low."}, "notes": ["The conductivity is the ordered model's. Scattering by disorder is left out, so the disordered alloy's may be several times lower, above all where it mixes unlike masses.", "The conductivity is a mean over directions, for the perfect lattice as it is at 0 K, whether or not that survives to this temperature.", "The force constants were fitted to the forces in 296 randomly displaced supercells, with Born charges found by perturbation theory with r²SCAN.", "The strongest bonds set the cubic forces' share, which says little of a loosely held atom.", "The carriers' medians are weighted by the heat that each mode carries, and that of the free path needn't be the product of the other two. These medians follow whichever modes still carry the heat, so more scattering can raise them.", "Branches are counted from the lowest at each wavevector.", "The phonons' mesh has 729 wavevectors, and a listed mode's share of the heat is that of all its equivalent wavevectors together. The modes nearest Γ also stand for the longer waves that the mesh misses, so their shares, and those of the lowest frequencies, depend on the mesh.", "Tunnelling between branches is in the conductivity, and is left out of the shares of the heat and of the medians. Tunnelling isn't calculated again for any figure in grains, with one isotope or without four-phonon scattering.", "The grains' walls are taken to scatter every phonon.", "Wavevectors q are in the reciprocal axes of the conventional cell.", "The values leave out spin–orbit coupling.", "The remaining notes are on the crystal's structure and ground state.", "The gap in r²SCAN is typically 20 to 30% too narrow, by our tests."], "caution": "Some of these results are doubtful; see the notes after them.", "values": {"conductivity_W_per_m_K": 4.3, "conductivity_by_axis_W_per_m_K": {"a": 4.1, "b": 4.6, "c": 4.1}, "isotopically_pure_conductivity_W_per_m_K": 4.3, "conductivity_in_100_nm_grains_W_per_m_K": 3.5, "lattice_thermal_diffusivity_mm2_per_s": 1.3, "isochoric_heat_capacity_MJ_per_m3_K": 3.38, "heat_carriers": {"median_free_path_nm": 18, "median_speed_km_per_s": 3.4, "median_lifetime_ps": 4.4, "percent_of_heat_capacity_that_carries_half_the_heat": 0.73}, "frequency_below_which_heat_is_carried_cm-1": {"50%": 74, "90%": 368}, "percent_of_heat_by_frequency_cm-1": {"0 to 50": 25, "50 to 100": 40, "100 to 150": 10, "150 to 200": 7, "200 to 250": 4, "250 to 300": 2, "300 to 350": 2, "350 to 400": 2, "400 to 450": 3, "450 to 500": 2, "over 500": 5}, "percent_of_heat_by_branch": {"1": 23, "2": 31, "3": 19, "4": 1, "5": 1, "6": 2, "7 to 36": 23}, "modes_that_carry_the_most_heat": [{"branch": 3, "at": "q = (0, 1/9, 0)", "equivalent_wavevectors": 2, "frequency_cm-1": 54, "speed_km_per_s": 7.1, "lifetime_ps": 14, "percent_of_heat": 3.3}, {"branch": 3, "at": "q = (1/9, 0, 0)", "equivalent_wavevectors": 2, "frequency_cm-1": 54, "speed_km_per_s": 7.2, "lifetime_ps": 12, "percent_of_heat": 2.7}, {"branch": 3, "at": "q = (0, 0, 1/9)", "equivalent_wavevectors": 2, "frequency_cm-1": 51, "speed_km_per_s": 7.0, "lifetime_ps": 9.8, "percent_of_heat": 2.1}, {"branch": 2, "at": "q = (0, 1/9, 1/9)", "equivalent_wavevectors": 2, "frequency_cm-1": 44, "speed_km_per_s": 4.1, "lifetime_ps": 24, "percent_of_heat": 1.5}, {"branch": 1, "at": "q = (1/9, 0, 0)", "equivalent_wavevectors": 2, "frequency_cm-1": 26, "speed_km_per_s": 3.6, "lifetime_ps": 26, "percent_of_heat": 1.5}, {"branch": 2, "at": "q = (1/9, 0, 0)", "equivalent_wavevectors": 2, "frequency_cm-1": 30, "speed_km_per_s": 4.1, "lifetime_ps": 20, "percent_of_heat": 1.5}, {"branch": 2, "at": "q = (1/9, 0, −1/9)", "equivalent_wavevectors": 2, "frequency_cm-1": 41, "speed_km_per_s": 3.9, "lifetime_ps": 26, "percent_of_heat": 1.5}, {"branch": 2, "at": "q = (1/9, 1/9, 0)", "equivalent_wavevectors": 2, "frequency_cm-1": 43, "speed_km_per_s": 3.9, "lifetime_ps": 25, "percent_of_heat": 1.4}], "heat_capacity_weighted_anharmonic_linewidth_percent_of_frequency": 4.1, "cubic_forces_at_classical_thermal_displacements_percent_of_harmonic": 17, "four_phonon_percent_of_heat_carrying_phonons_scattering": 5, "tunnelling_percent_of_conductivity": 18}, "structure": {"cell": {"a": 5.062, "b": 5.088, "c": 5.276, "alpha": 89.92, "beta": 89.98, "gamma": 89.85}, "sites": [["Hf", "1a", 0, 0, 0], ["Zr", "1a", 0.0015, 0.4996, 0.5627], ["Zr", "1a", 0.534, 0.9992, 0.501], ["Zr", "1a", 0.5339, 0.4999, 0.0624], ["O", "1a", 0.1996, 0.8585, 0.6688], ["O", "1a", 0.2, 0.3551, 0.8999], ["O", "1a", 0.3337, 0.8597, 0.1672], ["O", "1a", 0.3392, 0.361, 0.4006], ["O", "1a", 0.732, 0.7508, 0.8025], ["O", "1a", 0.7329, 0.2495, 0.7626], ["O", "1a", 0.8059, 0.7519, 0.3005], ["O", "1a", 0.807, 0.2502, 0.261]], "relaxed_in": "r²SCAN", "starting_structure": "an ordered model of a disordered alloy, made by putting other elements into a structure from the Materials Project or the Crystallography Open Database and relaxing it with the learned potential PET-OMat"}, "ground_state": {"method": "r²SCAN", "program": "dft", "energy_above_hull_meV_per_atom": 18, "magnetic_order": "none"}, "notes_on_the_results": {"notes": ["The conductivity would be 5% higher without four-phonon scattering, and 1% lower in the relaxation-time approximation.", "Our own correction for the longest sound waves, which phono3py's mesh samples poorly, gives 12% of the conductivity.", "At 600 K its phonons are strongly damped. Heat then also shifts their frequencies, which is left out, and can change the value by a third or more.", "A separate calculation of its harmonic spectrum, by frozen waves, found no imaginary mode at its own wavevectors."]}, "run_times": {"this_property": ["Drawing of randomly displaced supercells: 4 s on 4 vCPUs (Intel Xeon).", "r²SCAN single point, 72 runs: from 7 s (48 atoms, 12 k-points) to 17 s (60 atoms, 12 k-points) on 16 vCPUs (AMD EPYC), summing to 14 min.", "r²SCAN single point, 228 runs: from 11 s (36 atoms, 2×2×2 k-mesh) to 37 s (60 atoms, 6 k-points) on 4 vCPUs (AMD EPYC), summing to 78 min.", "r²SCAN DFPT permittivity and Born charges with their ground state (12 atoms, 72 k-points, further k-points of its own for the field's response): 3 s on one H100 GPU.", "phono3py and FourPhonon, phonon Boltzmann transport with three-phonon scattering and randomly sampled four-phonon processes, after a fit of force constants to given forces (12 atoms, 729 three-phonon q-points): 17 min on 16 vCPUs (Intel Xeon).", "Together these used 14 vCPU-hours and 3 s of an H100."]}}